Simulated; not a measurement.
{"material": "amorphous Si₆₀La₂₄Al₁₆ oxynitride with 59% N", "nominal_atomic_percent": {"Al": 6.69, "La": 10.04, "N": 34.31, "O": 23.84, "Si": 25.11}, "how_its_cells_were_made": "The learned potential PET-MAD-S 1.6 cooled 6 melts of about 102 atoms (starting temperature 3600 to 4300 K) at 80 to 95 K/ps, with its pressure corrected to DFT's, to 45% of their starting temperature, and then to 300 K in a few ps. VASP, in r²SCAN+rVV10 without spin, then relaxed each glass's atoms and volume at 0 K. Springs kept the hot anions from pairing. So fast a quench leaves more disorder than a real glass has, and the composition may really crystallise or unmix.", "cell": "Number 2 of 6. One cell's values scatter about the glass's.", "atoms_in_the_cell": {"Al": 6, "La": 10, "N": 34, "O": 23, "Si": 25}, "structure": {"method": "A learned potential's quench, last relaxed in r²SCAN+rVV10 by our DFT code.", "cubic_cell_side_angstrom": 10.845, "positions_angstrom": {"Al": [[0.64, 0.77, 7.23], [1.8, 10.22, 9.69], [2.25, 6.18, 2.17], [7.89, 5.29, 5.8], [4.78, 4.99, 8.45], [0.7, 7.65, 10.78]], "La": [[1.75, 3.17, 2.78], [5.77, 9.7, 4.5], [5.1, 0.23, 10.42], [1.23, 9.44, 4.46], [7.46, 3.65, 1.41], [5.82, 3.02, 5.12], [6.8, 7.47, 1.52], [10.39, 4.76, 8.52], [9.32, 0.74, 9.73], [3.97, 7.81, 9.7]], "N": [[5.15, 6.76, 7.82], [3.64, 1.97, 9.41], [1.06, 0.86, 2.24], [5.21, 3.36, 2.45], [4.08, 9.01, 6.13], [8.62, 9.36, 8.27], [9.52, 5.08, 4.81], [1.41, 5.07, 6.88], [7.62, 10.04, 10.7], [3.82, 5.68, 3.09], [0.4, 9.1, 9.65], [2.75, 10.23, 0.37], [8.17, 9.3, 5.31], [7.61, 9.58, 2.65], [3.73, 6.09, 5.61], [1.24, 3.5, 9.83], [0.48, 5.85, 2.79], [2.24, 7.63, 1.04], [8.0, 3.55, 7.0], [4.31, 1.13, 6.79], [2.08, 0.32, 6.01], [2.93, 3.24, 5.12], [10.56, 10.02, 6.94], [6.53, 4.87, 8.99], [10.22, 2.75, 2.82], [9.62, 7.68, 3.44], [2.8, 4.64, 1.1], [6.41, 1.1, 1.45], [3.08, 9.75, 2.9], [10.62, 7.12, 7.86], [0.83, 7.26, 5.27], [4.9, 8.62, 0.82], [6.31, 2.01, 8.79], [6.28, 5.26, 4.91]], "O": [[5.23, 1.06, 3.89], [8.61, 5.63, 1.78], [4.52, 3.63, 7.38], [3.45, 5.32, 9.49], [10.02, 7.5, 0.73], [9.12, 0.74, 1.37], [1.06, 0.87, 9.14], [7.18, 7.44, 9.59], [1.83, 2.35, 7.4], [8.18, 0.75, 6.66], [3.6, 1.42, 1.82], [2.5, 7.45, 7.54], [1.01, 5.98, 10.19], [3.07, 10.02, 8.45], [10.15, 1.94, 7.74], [7.82, 3.13, 3.82], [9.96, 10.56, 3.6], [5.67, 5.43, 0.99], [5.55, 7.57, 3.76], [7.92, 6.4, 7.17], [8.56, 3.14, 9.74], [9.85, 2.4, 5.32], [5.81, 9.48, 8.81]], "Si": [[2.16, 4.8, 10.37], [7.3, 3.38, 8.65], [4.76, 2.15, 8.16], [2.84, 1.88, 6.15], [10.27, 1.04, 2.58], [8.81, 10.04, 6.65], [7.62, 10.72, 1.42], [2.71, 4.74, 5.92], [8.96, 2.19, 6.65], [2.05, 2.27, 9.09], [1.1, 6.78, 6.87], [5.14, 1.7, 2.4], [3.94, 7.4, 6.7], [6.8, 6.42, 8.31], [9.39, 3.46, 4.13], [7.29, 9.1, 9.33], [3.34, 8.87, 1.45], [3.47, 10.38, 6.9], [4.96, 6.13, 4.32], [9.9, 6.61, 2.05], [4.43, 4.73, 1.81], [10.57, 6.4, 4.33], [10.35, 8.74, 8.22], [8.84, 9.22, 3.77], [2.51, 0.17, 1.87]]}}, "density": {"method": "The volume that VASP's r²SCAN+rVV10 gave after the learned potential's quench.", "known_error": "It was 4% from the measured density (root mean square) in 45 oxide glasses and dense films.", "g_per_cm3": 4.03}, "thermal_conductivity": {"method": "Calculated by the harmonic theory of Allen and Feldman, in r²SCAN+rVV10 without spin, by our plane-wave PAW DFT code. That relaxed the cell's atoms again at its volume, to 0.003 eV/Å, and found its force constants by perturbation theory, at 500 eV and Γ. They were interpolated to 4×4×4 wavevectors, with the long-ranged forces of the Born charges. A mode's diffusivity sums its couplings to the others by the heat flux, and we gave that sum's delta function a Gaussian's standard deviation of 1.5 meV, which is four spacings of the lower half of the modes. The modes have Bose–Einstein statistics, and the structure is frozen at every temperature. Anharmonicity, the long free paths of sound waves, any electrons' heat and a film's interfaces are left out.", "known_error": "It usually reads low, and it failed its check on films. For about 55 bulk oxide glasses at room temperature, it gave a median 0.8 of the measured value, and 0.65 to 1.1 for eight in ten. About a quarter of those were measured as diffusivities, which we multiplied by our own heat capacities. For 19 oxide and nitride films the median was 0.8 too, but that range was 0.5 to 1.6, and it predicted the changes between one laboratory's films no better than assuming none. In–Zn and In–Ga–Zn oxides read 0.45 to 0.75, and no oxide of Hf or Zr could be checked. Other temperatures are nearly unchecked, and the cold values can be much lower still, as Si₃N₄'s was at 100 K.", "at_300_k_w_per_m_k": 0.828, "along_x_y_and_z_at_300_k_w_per_m_k": [0.794, 0.975, 0.716], "by_temperature_w_per_m_k": {"100 K": 0.349, "150 K": 0.524, "200 K": 0.656, "250 K": 0.755, "300 K": 0.828, "400 K": 0.927, "500 K": 0.987, "600 K": 1.02}}, "dielectric_response": {"method": "Perturbation theory in r²SCAN+rVV10 by our DFT code, on a shifted 2×2×2 mesh, with the ions' part from the harmonic modes at Γ. One soft mode can dominate that part in a cell.", "known_error": "These weren't themselves checked against measurements. In 356 oxide cells both constants were a median 2% above those of a method in VASP, whose static constant erred by about 25% against measured oxides. That one was 1.6 to 1.8 times too high for five of nine films with much La or Zr, and only 0.4 to 0.6 of the four highest measured constants, those of Nb₂O₅, SrTa₂O₆, LaLuO₃ and a bismuth borate.", "electronic_dielectric_constant": 3.96, "static_dielectric_constant": 12.4, "mean_born_charges_e": {"Al": 2.68, "La": 4.05, "N": -2.51, "O": -2.16, "Si": 3.14}}, "run_times": ["r²SCAN+rVV10 relaxation, perturbation theory with a field and Allen–Feldman sums in our DFT code (98 atoms): 405 s on 16 vCPUs (AMD EPYC)."]}